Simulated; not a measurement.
{"material": "amorphous SiO₂/largely crystalline HfO₂ with an oxide layer of 50% La and 50% Mo", "family": "dipole layers between amorphous silica and largely crystalline hafnia", "design": {"dopant": "La", "codopant": "Mo", "share": 50}, "added_cations_1e14_per_cm2": {"La": 3.63, "Mo": 3.63}, "method": "Learned potentials made this structure. NEP89 quenched the two films, and PET-MAD relaxed them, and then, with every mass set to 25 u, melted the middle of the stack at 5000 K, held it at 3200 K for 4.5 ps, cooled it to 1400 K in 9 ps and then to 100 K, and relaxed it. r²SCAN at 500 eV (PAW, Γ point, dipole correction) then relaxed it for up to 12 steps, towards 0.12 eV/Å. Atoms tagged 0 stayed where the potentials put them, and those tagged 2 moved as one body. The undoped stacks' and crystalline oxides' values were calculated beforehand in the DFT code, with the same PAW files. A threshold shift is the vacuum step of a blank, which is the same stack with a layer of HfO₂, less this stack's.", "check_against_measurements": "This method missed its check: for six elements, differences between mean shifts were 0.32 V off, where 0.25 was allowed and predicting no change gives 0.44. That supports a large change's direction, and not its size. The other quantities are unchecked. No measured shift was compared for Mo.", "limits": "There is no silicon channel, gate metal or fixed charge, and the layer was put at the interface by hand. The potentials have no explicit long-range electrostatics. PET-MAD's energies favour large dipoles more than r²SCAN's do, so it probably exaggerates differences between layers. The slab's free faces can set its gap. The melt's height is fixed by an assumed volume for each oxide, which the added thickness mostly repeats.", "note": "This is one small glass. Its step scatters from glass to glass by 0.6 to 1.2 V, depending on the layer, so only the mean of many is a prediction. A state's shares are as the DFT code divides it among the atoms, and another division would give other shares.", "zero_of_the_shifts": "The blank only adds HfO₂ to HfO₂, which should shift nothing, yet its vacuum step lies 0.26 ± 0.05 V from that of the stack with no layer, for an unknown cause. So the zero of these shifts is unsure by about that much, and those from the blank were mostly more negative than the measured ones.", "threshold_shift_of_all_cells_V": {"mean": -0.446, "standard_error": 0.066, "cells": 127, "mean_from_the_stack_with_no_layer": -0.179}, "r2SCAN": {"vacuum_step_hafnia_less_silica_eV": -1.246, "slab_gap_eV": 2.236, "highest_filled_state_shares": {"O": 0.94, "Si": 0.04, "Hf": 0.0, "La": 0.01, "Mo": 0.01}, "lowest_empty_state_shares": {"O": 0.39, "Si": 0.0, "Hf": 0.03, "La": 0.01, "Mo": 0.56}, "threshold_shift_V": 0.479, "largest_force_left_eV_per_angstrom": 0.238, "dopants": {"La": {"effective_coordination_number": 5.63, "oxygen_bond_angstrom": 2.446, "share_of_its_oxygens_on_Si": 0.43, "share_of_its_oxygens_on_Hf": 0.26}, "Mo": {"effective_coordination_number": 4.02, "oxygen_bond_angstrom": 1.797, "share_of_its_oxygens_on_Si": 0.06, "share_of_its_oxygens_on_Hf": 0.41}}, "Si_O_Si_bridges": 42, "oxygens_on_one_Si": 11, "O_O_bonds": 0}, "structure_from_the_learned_potentials": {"cell_angstrom": [10.5, 10.5, 30.0], "elements": "O Si Si O O Si Si O O Si O O O O O O Si Si O O O O O Si O O O O O Si O O Si Si Si O O O O O Si O Si O O Si O Si O O O O O O Si Si Si O Si O Si O O O O O Si Si Si O O O O O Hf O O O O O Hf O Hf O Hf O O O O Hf O O O O O Hf O Hf Hf O Hf O O Hf Hf O O O O Hf O O Hf O O Hf Hf O Hf Hf O Hf Hf O O O Hf O O O O Hf O Hf O O Hf Hf O O O O O O O O O La O O O O Mo Mo O O O O O O Mo O La Mo O O La La O O", "tags": "10001001011011011111001100001111101001110010110010011001110010110010011122221221212122121122222112222121121211221221121211111121211221122211111111111111111111111111111111", "positions_angstrom": [[0.251, 4.196, 12.002], [0.858, 0.258, 6.466], [0.683, 7.931, 6.119], [0.767, 7.976, 7.749], [7.017, 2.007, 12.913], [5.648, 7.048, 6.373], [1.409, 3.101, 6.532], [6.327, 5.873, 10.648], [6.904, 7.275, 5.321], [3.677, 2.797, 11.211], [9.142, 0.759, 11.747], [8.52, 2.298, 7.994], [4.822, 3.879, 11.22], [6.71, 10.175, 11.906], [2.857, 6.079, 7.838], [3.37, 2.001, 12.539], [1.439, 5.109, 11.386], [7.51, 1.044, 11.755], [7.633, 8.068, 10.843], [2.201, 8.309, 9.55], [10.346, 3.455, 6.273], [1.143, 9.414, 5.585], [2.275, 3.716, 10.724], [0.088, 0.477, 11.141], [4.306, 6.373, 5.717], [8.108, 4.556, 6.772], [7.948, 8.412, 7.406], [8.141, 2.042, 5.521], [0.587, 1.697, 10.165], [7.839, 2.761, 9.434], [6.325, 6.225, 19.106], [1.208, 5.913, 9.994], [4.895, 5.56, 11.278], [8.178, 8.204, 5.785], [6.271, 8.999, 10.904], [1.36, 10.481, 7.989], [1.685, 6.778, 5.591], [1.204, 0.396, 12.309], [6.224, 9.515, 9.348], [4.699, 6.009, 12.766], [8.206, 0.493, 6.074], [6.148, 6.028, 7.521], [9.134, 4.313, 11.868], [6.993, 0.261, 7.169], [1.95, 5.905, 12.644], [2.44, 0.855, 13.316], [1.627, 2.932, 8.119], [8.802, 3.104, 6.598], [0.018, 9.684, 10.097], [5.395, 8.51, 7.102], [6.852, 3.969, 9.024], [8.822, 3.422, 10.555], [3.729, 6.16, 10.272], [9.749, 0.4, 6.589], [2.838, 5.842, 6.244], [1.867, 2.446, 9.6], [7.786, 6.52, 10.52], [8.717, 3.985, 13.372], [6.639, 9.308, 7.838], [1.596, 1.596, 5.898], [8.671, 2.546, 17.278], [2.412, 4.269, 5.959], [4.898, 8.42, 11.417], [7.148, 1.556, 10.218], [9.667, 7.594, 5.595], [8.064, 9.692, 5.08], [2.518, 6.698, 9.333], [0.899, 9.18, 8.84], [7.376, 5.182, 8.09], [8.311, 6.131, 9.015], [5.009, 10.047, 16.819], [3.354, 1.833, 9.905], [4.647, 6.525, 23.109], [4.317, 8.275, 24.92], [3.168, 10.025, 24.494], [7.126, 4.775, 24.874], [7.36, 4.897, 16.99], [9.57, 8.278, 24.917], [7.168, 10.029, 22.914], [8.527, 4.628, 20.998], [0.504, 1.276, 23.387], [9.318, 6.507, 14.636], [5.761, 4.775, 23.395], [6.581, 8.29, 21.185], [3.171, 3.025, 24.491], [1.873, 4.781, 24.87], [7.304, 1.94, 16.627], [7.174, 6.519, 22.912], [8.605, 3.258, 18.827], [7.337, 10.126, 20.761], [4.644, 3.025, 23.101], [4.643, 10.028, 23.109], [9.895, 6.529, 23.104], [1.872, 1.276, 24.86], [9.569, 4.781, 24.92], [2.306, 9.911, 20.799], [5.98, 1.281, 21.23], [8.424, 6.526, 24.497], [5.759, 1.278, 23.399], [9.567, 1.271, 24.915], [8.422, 3.026, 24.502], [9.477, 1.143, 17.658], [1.919, 3.029, 22.908], [2.017, 2.963, 20.869], [4.823, 4.977, 19.42], [7.174, 3.026, 22.916], [3.294, 1.355, 20.702], [9.895, 3.03, 23.112], [3.641, 9.961, 19.034], [10.083, 1.136, 19.588], [9.889, 10.026, 23.099], [7.128, 8.275, 24.866], [10.0, 4.79, 19.642], [1.919, 10.023, 22.907], [1.923, 6.525, 22.907], [7.259, 3.048, 20.725], [7.377, 6.463, 20.75], [4.313, 1.28, 24.92], [2.477, 6.463, 17.394], [3.171, 6.524, 24.495], [3.618, 2.069, 17.873], [4.824, 1.226, 19.349], [2.253, 6.595, 20.802], [2.416, 0.236, 16.517], [0.739, 4.793, 21.265], [0.98, 6.174, 19.035], [0.51, 4.78, 23.393], [3.271, 4.517, 20.702], [1.876, 8.278, 24.864], [0.79, 1.256, 21.327], [0.773, 8.167, 21.068], [8.422, 10.025, 24.496], [7.125, 1.28, 24.875], [10.48, 8.247, 19.058], [3.287, 8.272, 21.204], [4.315, 4.771, 24.914], [0.508, 8.279, 23.389], [5.757, 8.277, 23.395], [8.793, 9.241, 14.972], [5.736, 3.076, 19.309], [6.002, 4.822, 21.243], [9.094, 6.739, 19.694], [8.519, 1.414, 20.842], [8.922, 9.621, 19.593], [2.13, 3.804, 16.395], [5.867, 5.661, 15.014], [8.818, 5.866, 11.561], [6.898, 3.358, 14.67], [6.399, 0.02, 19.044], [0.923, 8.453, 14.458], [3.524, 6.533, 19.253], [9.446, 3.436, 16.191], [9.999, 7.982, 15.312], [2.973, 2.289, 16.156], [0.901, 10.151, 19.336], [9.718, 8.315, 17.193], [0.661, 2.987, 19.362], [4.449, 5.302, 17.342], [1.894, 8.299, 18.027], [0.995, 6.298, 16.123], [3.415, 9.47, 17.217], [3.601, 7.841, 16.302], [3.419, 7.868, 13.073], [6.121, 6.053, 16.68], [1.9, 1.796, 14.587], [3.293, 10.101, 13.718], [7.678, 9.919, 17.022], [0.277, 4.594, 14.715], [4.428, 2.638, 15.331], [6.69, 7.731, 16.758]]}, "structure_after_r2SCAN": {"cell_angstrom": [10.5, 10.5, 30.0], "elements": "O Si Si O O Si Si O O Si O O O O O O Si Si O O O O O Si O O O O O Si O O Si Si Si O O O O O Si O Si O O Si O Si O O O O O O Si Si Si O Si O Si O O O O O Si Si Si O O O O O Hf O O O O O Hf O Hf O Hf O O O O Hf O O O O O Hf O Hf Hf O Hf O O Hf Hf O O O O Hf O O Hf O O Hf Hf O Hf Hf O Hf Hf O O O Hf O O O O Hf O Hf O O Hf Hf O O O O O O O O O La O O O O Mo Mo O O O O O O Mo O La Mo O O La La O O", "tags": "10001001011011011111001100001111101001110010110010011001110010110010011122221221212122121122222112222121121211221221121211111121211221122211111111111111111111111111111111", "positions_angstrom": [[0.307, 4.125, 11.869], [0.858, 0.258, 6.466], [0.683, 7.931, 6.119], [0.767, 7.976, 7.749], [6.94, 2.078, 12.719], [5.648, 7.048, 6.373], [1.409, 3.101, 6.532], [6.371, 5.867, 10.612], [6.904, 7.275, 5.321], [3.757, 2.688, 11.048], [9.157, 0.775, 11.75], [8.52, 2.298, 7.994], [4.906, 3.75, 10.882], [6.78, 10.138, 11.893], [2.857, 6.079, 7.838], [3.527, 1.957, 12.43], [1.534, 5.02, 11.315], [7.522, 1.034, 11.677], [7.758, 8.03, 10.831], [2.225, 8.306, 9.53], [10.346, 3.455, 6.273], [1.143, 9.414, 5.585], [2.342, 3.627, 10.651], [0.103, 0.479, 11.14], [4.306, 6.373, 5.717], [8.108, 4.556, 6.772], [7.948, 8.412, 7.406], [8.141, 2.042, 5.521], [0.55, 1.681, 10.12], [7.823, 2.741, 9.41], [6.759, 5.946, 18.542], [1.262, 5.891, 9.981], [4.95, 5.407, 11.174], [8.178, 8.204, 5.785], [6.377, 8.919, 10.926], [1.36, 10.481, 7.989], [1.685, 6.778, 5.591], [1.257, 0.478, 12.274], [6.24, 9.427, 9.369], [4.767, 5.557, 12.731], [8.206, 0.493, 6.074], [6.148, 6.028, 7.521], [9.19, 4.241, 11.832], [6.993, 0.261, 7.169], [2.092, 5.702, 12.617], [2.576, 0.816, 13.208], [1.627, 2.932, 8.119], [8.802, 3.104, 6.598], [0.043, 9.666, 10.12], [5.395, 8.51, 7.102], [6.852, 3.969, 9.024], [8.804, 3.356, 10.545], [3.774, 6.142, 10.267], [9.749, 0.4, 6.589], [2.838, 5.842, 6.244], [1.862, 2.358, 9.558], [7.848, 6.479, 10.503], [8.834, 3.889, 13.345], [6.639, 9.308, 7.838], [1.596, 1.596, 5.898], [9.113, 2.568, 16.868], [2.412, 4.269, 5.959], [5.088, 8.233, 11.526], [7.161, 1.476, 10.123], [9.667, 7.594, 5.595], [8.064, 9.692, 5.08], [2.556, 6.701, 9.332], [0.899, 9.18, 8.84], [7.376, 5.182, 8.09], [8.353, 6.107, 8.99], [5.322, 9.978, 16.256], [3.326, 1.681, 9.818], [5.094, 6.252, 22.53], [4.764, 8.001, 24.341], [3.615, 9.752, 23.915], [7.573, 4.502, 24.295], [7.915, 4.994, 16.253], [10.017, 8.004, 24.338], [7.615, 9.755, 22.336], [8.995, 4.418, 20.48], [0.952, 1.002, 22.809], [9.662, 6.459, 14.226], [6.208, 4.501, 22.817], [7.016, 8.025, 20.607], [3.618, 2.751, 23.913], [2.32, 4.507, 24.291], [7.856, 2.183, 15.93], [7.621, 6.246, 22.334], [8.792, 3.158, 18.395], [7.752, 9.863, 20.162], [5.091, 2.752, 22.522], [5.09, 9.754, 22.531], [10.343, 6.255, 22.526], [2.319, 1.002, 24.281], [10.016, 4.507, 24.342], [2.742, 9.598, 20.254], [6.385, 1.02, 20.682], [8.871, 6.252, 23.918], [6.206, 1.004, 22.82], [10.014, 0.998, 24.337], [8.87, 2.753, 23.924], [9.732, 1.06, 17.205], [2.366, 2.756, 22.329], [2.442, 2.68, 20.255], [5.253, 4.679, 18.811], [7.622, 2.752, 22.337], [3.716, 1.032, 20.307], [10.342, 2.756, 22.533], [4.114, 9.739, 18.533], [10.486, 0.799, 19.086], [10.336, 9.752, 22.52], [7.575, 8.001, 24.287], [10.41, 4.526, 19.003], [2.366, 9.749, 22.328], [2.37, 6.251, 22.329], [7.702, 2.833, 20.173], [7.834, 6.201, 20.181], [4.76, 1.006, 24.341], [2.954, 6.23, 16.813], [3.618, 6.251, 23.916], [3.707, 2.075, 17.8], [5.222, 1.01, 18.943], [2.662, 6.279, 20.211], [2.703, 0.19, 16.299], [1.189, 4.536, 20.658], [1.398, 5.936, 18.426], [0.957, 4.506, 22.814], [3.713, 4.232, 20.124], [2.323, 8.004, 24.286], [1.203, 0.989, 20.765], [1.205, 7.892, 20.499], [8.87, 9.751, 23.917], [7.572, 1.006, 24.296], [10.913, 7.988, 18.479], [3.72, 7.951, 20.604], [4.763, 4.498, 24.336], [0.956, 8.005, 22.81], [6.204, 8.003, 22.817], [9.115, 9.189, 14.384], [6.141, 2.8, 18.734], [6.435, 4.567, 20.649], [9.506, 6.495, 19.07], [8.912, 1.16, 20.304], [9.393, 9.37, 19.132], [2.623, 3.961, 16.16], [6.337, 6.307, 14.634], [8.849, 5.788, 11.542], [6.726, 3.621, 14.287], [6.829, -0.127, 18.46], [1.227, 8.402, 13.802], [3.942, 6.216, 18.653], [10.267, 3.599, 16.434], [10.355, 7.971, 14.767], [3.164, 2.274, 16.035], [1.343, 9.884, 18.788], [10.209, 8.355, 16.615], [0.978, 2.685, 18.847], [5.056, 5.149, 16.718], [2.386, 8.073, 17.551], [1.463, 6.361, 15.536], [3.766, 9.348, 16.738], [4.006, 7.718, 15.753], [3.618, 7.674, 13.165], [6.683, 6.218, 16.324], [2.084, 1.813, 14.486], [3.419, 10.048, 13.58], [7.977, 10.046, 16.298], [0.569, 4.534, 14.489], [4.683, 2.326, 15.276], [7.272, 7.85, 16.706]]}, "run_times": ["melt and quench of 2 cells with the learned potential PET-MAD, 64 runs (170 atoms): 2,538 to 6,444 s each on 4 vCPUs (AMD EPYC, Intel Xeon).", "r²SCAN relaxation, 128 runs (170 atoms): 143 to 1,009 s each on 16 vCPUs (AMD EPYC, Intel Xeon).", "HSE06 single point, 4 runs (170 atoms): 505 to 1,265 s each on 16 vCPUs (AMD EPYC, Intel Xeon)."]}